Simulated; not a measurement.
{"series": "Core levels after a step on several surfaces: first AlMe₃ monomer binds at X–H and loses Me as CH₄; and in this step the grafted group loses Me as CH₄ to another X–H", "what_changes": "the surface", "about": "These values are gathered from the members' own records, and the series may have further members that aren't given here. A pair of members is compared in the methods that have both. The methods disagree on it if two put it in opposite orders, each by more than any stated margin, and it's otherwise too close to tell if one is within that margin. Signs are counted likewise. A percentage is null where the mean size is within the margin. Agreement between methods doesn't show that they're right.", "quantities": [{"quantity": "Al 2p3/2 binding energy from the clean face's vacuum level, in eV", "methods_and_checks": ["Plane-wave PAW DFT in VASP 6.6.1, as the difference of total energies with and without a core hole, corrected on a surface for the hole's periodic images. Each functional takes the same structure, which r²SCAN+rVV10 in our DFT code relaxed, mostly from a learned potential's proposal. Each element's binding energies are tied to one measured line, so the functionals' agreement on their size shows little, and it's their changes between members that test them. The runs have a frozen core, and on our test molecules r²SCAN's 2p shifts of Al, Si, P and S were on average 6 to 7% larger than all-electron PySCF's, by up to 0.6 eV, and some metals' were off by as large a share or more. A small shift whose initial- and final-state parts nearly cancel can be off by a larger one. A member with unlike atoms of an element gives the sort that its note names. Unless the quantity names an element, that atom can be of another element from one member to the next, as the one that binds comes first. Outside metals each face has its own zero, its vacuum level, so a change of binding energy between faces includes that of their potentials, and spectra wouldn't show it as it stands. Members can differ in their site and coverage, and their own records have the known errors."], "members": [{"member": "AlN(10-10), with one NH₂ on each top Al and one H on each top N", "note": "2p3/2 of Al in CH3Al, bonded to C, and to 3 N of the surface; its sort is unchecked against measurements", "r²SCAN": 77.57, "HSE06": 77.51, "PBEsol": 77.39}, {"member": "amorphous InGaZnO₄ with 6.9 OH per nm²", "note": "2p3/2 of Al in CH3Al, bonded to C, and to 3 O of the surface; its sort is unchecked against measurements", "r²SCAN": 78.18, "HSE06": 78.15, "PBEsol": 78.04}, {"member": "amorphous SiO₂ with 4.1 OH per nm²", "note": "2p3/2 of Al in CH3Al, bonded to C, and to 2 O of the surface; its sort is unchecked against measurements", "r²SCAN": 80.76, "HSE06": 80.77, "PBEsol": 80.64}, {"member": "amorphous Ta₂O₅ with 4.7 OH per nm²", "note": "2p3/2 of Al in CH3Al, bonded to C, and to 3 O of the surface; its sort is unchecked against measurements", "r²SCAN": 78.5, "HSE06": 78.48, "PBEsol": 78.33}, {"member": "hydroxylated hexagonal La₂O₃(0001), with 10.0 OH per nm²", "note": "2p3/2 of Al in CH3Al, bonded to C, and to 3 O of the surface; its own record has a doubt; its sort is unchecked against measurements. Its energy was slow to settle, as La₂O₃'s is without a hole too.", "r²SCAN": 76.25, "HSE06": 76.18, "PBEsol": 76.15}, {"member": "hydroxylated α-Al₂O₃(0001), with 15.3 bridging OH per nm²", "note": "2p3/2 of Al in CH3Al, bonded to C, and to 3 O of the surface; its sort is unchecked against measurements", "r²SCAN": 77.25, "HSE06": 77.19, "PBEsol": 77.13}], "agreement": {"margin": 0.1, "all methods": {"on_each_member's_sign": {"agree": 6, "disagree": 0}, "on_each_pair's_order": {"agree": 15, "disagree": 0}}, "HSE06 against r²SCAN": {"on_each_member's_sign": {"agree": 6, "disagree": 0}, "on_each_pair's_order": {"agree": 15, "disagree": 0}, "mean_difference": -0.0383, "mean_absolute_difference_as_percent_of_the_mean_size": 0.1, "mean_absolute_difference_in_changes_between_members_as_percent_of_their_mean_size": 2.0}, "PBEsol against r²SCAN": {"on_each_member's_sign": {"agree": 6, "disagree": 0}, "on_each_pair's_order": {"agree": 15, "disagree": 0}, "mean_difference": -0.138, "mean_absolute_difference_as_percent_of_the_mean_size": 0.2, "mean_absolute_difference_in_changes_between_members_as_percent_of_their_mean_size": 2.1}}}, {"quantity": "C 1s binding energy from the clean face's vacuum level, in eV", "methods_and_checks": ["Plane-wave PAW DFT in VASP 6.6.1, as the difference of total energies with and without a core hole, corrected on a surface for the hole's periodic images. Each functional takes the same structure, which r²SCAN+rVV10 in our DFT code relaxed, mostly from a learned potential's proposal. Each element's binding energies are tied to one measured line, so the functionals' agreement on their size shows little, and it's their changes between members that test them. The runs have a frozen core, and on our test molecules r²SCAN's 2p shifts of Al, Si, P and S were on average 6 to 7% larger than all-electron PySCF's, by up to 0.6 eV, and some metals' were off by as large a share or more. A small shift whose initial- and final-state parts nearly cancel can be off by a larger one. A member with unlike atoms of an element gives the sort that its note names. Unless the quantity names an element, that atom can be of another element from one member to the next, as the one that binds comes first. Outside metals each face has its own zero, its vacuum level, so a change of binding energy between faces includes that of their potentials, and spectra wouldn't show it as it stands. Members can differ in their site and coverage, and their own records have the known errors."], "members": [{"member": "AlN(10-10), with one NH₂ on each top Al and one H on each top N", "note": "1s of C in CH3Al, bonded to 3 H and Al; its sort is unchecked against measurements", "r²SCAN": 287.95, "HSE06": 287.99, "PBEsol": 287.98}, {"member": "amorphous InGaZnO₄ with 6.9 OH per nm²", "note": "1s of C in CH3Al, bonded to 3 H and Al; its sort is unchecked against measurements", "r²SCAN": 287.87, "HSE06": 287.92, "PBEsol": 287.97}, {"member": "amorphous SiO₂ with 4.1 OH per nm²", "note": "1s of C in CH3Al, bonded to 3 H and Al; its sort is unchecked against measurements", "r²SCAN": 290.13, "HSE06": 290.19, "PBEsol": 290.22}, {"member": "amorphous Ta₂O₅ with 4.7 OH per nm²", "note": "1s of C in CH3Al, bonded to 3 H and Al; its sort is unchecked against measurements", "r²SCAN": 288.2, "HSE06": 288.26, "PBEsol": 288.27}, {"member": "hydroxylated hexagonal La₂O₃(0001), with 10.0 OH per nm²", "note": "1s of C in CH3Al, bonded to 3 H and Al; its own record has a doubt; its sort is unchecked against measurements. Its energy was slow to settle, as La₂O₃'s is without a hole too.", "r²SCAN": 287.27, "HSE06": 287.32, "PBEsol": 287.35}, {"member": "hydroxylated α-Al₂O₃(0001), with 15.3 bridging OH per nm²", "note": "1s of C in CH3Al, bonded to 3 H and Al; its sort is unchecked against measurements", "r²SCAN": 287.77, "HSE06": 287.81, "PBEsol": 287.86}], "agreement": {"margin": 0.1, "all methods": {"on_each_member's_sign": {"agree": 6, "disagree": 0}, "on_each_pair's_order": {"agree": 13, "disagree": 0, "too_close_to_tell": 2}}, "HSE06 against r²SCAN": {"on_each_member's_sign": {"agree": 6, "disagree": 0}, "on_each_pair's_order": {"agree": 13, "disagree": 0, "too_close_to_tell": 2}, "mean_difference": 0.05, "mean_absolute_difference_as_percent_of_the_mean_size": 0.0, "mean_absolute_difference_in_changes_between_members_as_percent_of_their_mean_size": 1.0}, "PBEsol against r²SCAN": {"on_each_member's_sign": {"agree": 6, "disagree": 0}, "on_each_pair's_order": {"agree": 13, "disagree": 0, "too_close_to_tell": 2}, "mean_difference": 0.0767, "mean_absolute_difference_as_percent_of_the_mean_size": 0.0, "mean_absolute_difference_in_changes_between_members_as_percent_of_their_mean_size": 2.7}}}, {"quantity": "shift from the substrate's own line, of a surface atom that the species has changed, in eV", "methods_and_checks": ["Plane-wave PAW DFT in VASP 6.6.1, as the difference of total energies with and without a core hole, corrected on a surface for the hole's periodic images. Each functional takes the same structure, which r²SCAN+rVV10 in our DFT code relaxed, mostly from a learned potential's proposal. Each element's binding energies are tied to one measured line, so the functionals' agreement on their size shows little, and it's their changes between members that test them. The runs have a frozen core, and on our test molecules r²SCAN's 2p shifts of Al, Si, P and S were on average 6 to 7% larger than all-electron PySCF's, by up to 0.6 eV, and some metals' were off by as large a share or more. A small shift whose initial- and final-state parts nearly cancel can be off by a larger one. A member with unlike atoms of an element gives the sort that its note names. Unless the quantity names an element, that atom can be of another element from one member to the next, as the one that binds comes first. Outside metals each face has its own zero, its vacuum level, so a change of binding energy between faces includes that of their potentials, and spectra wouldn't show it as it stands. Members can differ in their site and coverage, and their own records have the known errors."], "members": [{"member": "AlN(10-10), with one NH₂ on each top Al and one H on each top N", "note": "1s of surface N bonded to 2 H and Al, and to Al of the species; its sort is unchecked against measurements", "r²SCAN": 2.06, "HSE06": 2.03, "PBEsol": 1.91}, {"member": "amorphous InGaZnO₄ with 6.9 OH per nm²", "note": "1s of surface O bonded to Ga and In, and to Al of the species; its sort is unchecked against measurements", "r²SCAN": 0.83, "HSE06": 0.87, "PBEsol": 0.83}, {"member": "amorphous SiO₂ with 4.1 OH per nm²", "note": "1s of surface O bonded to Si, and to Al of the species; its sort is unchecked against measurements", "r²SCAN": -0.51, "HSE06": -0.5, "PBEsol": -0.43}, {"member": "amorphous Ta₂O₅ with 4.7 OH per nm²", "note": "1s of surface O bonded to Ta, and to Al of the species; its sort is unchecked against measurements", "r²SCAN": -0.58, "HSE06": -0.65, "PBEsol": -0.59}, {"member": "hydroxylated hexagonal La₂O₃(0001), with 10.0 OH per nm²", "note": "1s of surface O bonded to 2 La, and to Al of the species; its own record has a doubt; its sort is unchecked against measurements. Its energy was slow to settle, as La₂O₃'s is without a hole too.", "r²SCAN": 0.51, "HSE06": 0.51, "PBEsol": 0.43}, {"member": "hydroxylated α-Al₂O₃(0001), with 15.3 bridging OH per nm²", "note": "1s of surface O bonded to 2 Al, and to Al of the species; its sort is unchecked against measurements", "r²SCAN": -0.17, "HSE06": -0.17, "PBEsol": -0.17}], "agreement": {"margin": 0.1, "all methods": {"on_each_member's_sign": {"agree": 6, "disagree": 0}, "on_each_pair's_order": {"agree": 14, "disagree": 0, "too_close_to_tell": 1}}, "HSE06 against r²SCAN": {"on_each_member's_sign": {"agree": 6, "disagree": 0}, "on_each_pair's_order": {"agree": 14, "disagree": 0, "too_close_to_tell": 1}, "mean_difference": -0.00833, "mean_absolute_difference_as_percent_of_the_mean_size": 3.2, "mean_absolute_difference_in_changes_between_members_as_percent_of_their_mean_size": 3.7}, "PBEsol against r²SCAN": {"on_each_member's_sign": {"agree": 6, "disagree": 0}, "on_each_pair's_order": {"agree": 14, "disagree": 0, "too_close_to_tell": 1}, "mean_difference": -0.0267, "mean_absolute_difference_as_percent_of_the_mean_size": 6.9, "mean_absolute_difference_in_changes_between_members_as_percent_of_their_mean_size": 7.8}}}]}